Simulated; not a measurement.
{"formula": "SrFeP", "space_group": "P4/nmm", "property": "magnetic moments under pressure", "method": {"name": "r²SCAN+rVV10, from cells of slightly less and more volume with the shape and atoms relaxed, at 0 K", "program": "dft", "known_error": "In our tests of r²SCAN on three strongly magnetic metals, the net moment's fall with pressure was within 12% of the measured one in two of them, but three times too small in YFe₂, and in 29 crystals whose d ln m/d ln V was 1 or more, another meta-GGA found no magnetic order in half, and typically differed by a factor of two in the rest."}, "notes": ["Its molecules, chains or layers are only weakly bound to one another, so the modulus, and any slope per GPa, is rough.", "The remaining notes are on the crystal's structure and ground state.", "r²SCAN puts the magnetic metals Cr, Fe and Co too low in energy beside many of their compounds, so one that has been made can seem unstable, most of all where that element is among its competing phases.", "In square sheets of Fe in tetrahedra, r²SCAN gives moments that are too large, and often a gap. Real crystals with such sheets are mostly metals, with smaller moments or, as in FeSe and LiFeAs, no magnetic order.", "r²SCAN+rVV10 can give a metal moments that are too large, or that the real one lacks, and can choose the wrong order."], "caution": "The crystal's structure or ground state is in some doubt; see the notes after the results.", "structure": {"origin_choice": 2, "cell": {"a": 3.847, "c": 9.162}, "sites": [["Sr", "2c", 0.25, 0.25, 0.2996], ["Fe", "2a", 0.75, 0.25, 0], ["P", "2c", 0.25, 0.25, 0.8617]], "relaxed_in": "r²SCAN+rVV10", "starting_structure": "a calculated one from the Alexandria database"}, "values": {"log_moment_slope_with_log_volume": 0.57, "hydrostatic_bulk_modulus_GPa": 36.3}, "ground_state": {"method": "r²SCAN+rVV10", "program": "dft", "energy_above_hull_meV_per_atom": 136, "magnetic_order": "antiferromagnetic"}, "notes_on_the_results": {"notes": ["With 2% less and more volume (steps of 0.02 in ln V), and the shape and atoms relaxed, in the same magnetic order, the pressure changes by +0.76 and −0.69 GPa, which is a bulk modulus of 36.3 GPa. Each 1% of volume changes a by 0.20% and c by 0.61%.", "The integral of the spin density's size, which is 0.98 μB per atom, changes by −1.21% when squeezed and by +1.08% when stretched, so d ln m/d ln V is 0.57.", "The remaining notes are on the crystal's structure and ground state.", "In its magnetic order, a distortion strains the crystal by up to 1.2%, which is averaged out in the structure that is given."]}, "run_times": {"this_property": ["r²SCAN+rVV10 relaxation in a fixed cell, 6 runs (12 atoms, 336 k-points, spin-polarised): from 25 s (2 steps) to 35 s (4 steps) on 16 vCPUs (AMD EPYC), summing to 3.0 min."]}}